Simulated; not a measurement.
{"formula": "Sr2RuO4", "space_group": "I4/mmm", "property": "the elastic constants, and the bulk, shear and Young's moduli, in HSE06+D3", "method": {"name": "small strains in HSE06, starting from the crystal as relaxed in HSE06+D3", "program": "dft", "run_in": "HSE06+D3", "as_run": ["The DFT code strained the relaxed crystal in HSE06+D3. Its stresses aren't corrected for its coarse k-mesh, since r²SCAN may not hold this insulator's state."], "in_general": "The crystal is relaxed in HSE06, with D3 dispersion if its ground state is in HSE06+D3 or has layers, chains or molecules, and strained slightly along each independent direction, in its magnetic order. Each cell's atoms are relaxed on a coarse k-mesh, and r²SCAN's change of stress on a fine one corrects for that, except in magnetic, correlated or nearly gapless insulators. The moduli are Hill's means at 0 K. The DFT code relaxes the crystal and each strained cell's atoms, and gives the stresses. Our own scripts combine them and fit the constants."}, "notes": ["The DFT code strained the relaxed crystal in HSE06+D3. Its stresses aren't corrected for its coarse k-mesh, since r²SCAN may not hold this insulator's state."], "structure": {"cell": {"a": 3.842, "c": 12.577}, "sites": [["Sr", "4e", 0, 0, 0.3524], ["Ru", "2a", 0, 0, 0], ["O", "4c", 0, 0.5, 0], ["O", "4e", 0, 0, 0.1621]], "relaxed_in": "HSE06+D3", "starting_structure": "a measured one from the Crystallography Open Database"}, "values": {"bulk_modulus_in_HSE06+D3_in_GPa": 156, "shear_modulus_in_HSE06+D3_in_GPa": 82, "Young's_modulus_in_HSE06+D3_in_GPa": 210}, "notes_on_the_results": {"notes": ["Elastic constants in GPa (atoms relaxed under strains of about 1%, x along a and y in the plane of a and b, averaged over magnetic domains): C₁₁ = 331, C₁₂ = 79.1, C₁₃ = 74.9, C₃₃ = 285, C₄₄ = 64.5, C₆₆ = 62.3.", "A polycrystal, by Hill's mean: bulk modulus 156 GPa, shear modulus 82.2 GPa, Young's modulus 210 GPa, Poisson's ratio 0.28."]}, "run_times": {"this_calculation": ["HSE06+D3 relaxation in a fixed cell for the elastic constants, 7 runs (14 atoms, 90 k-points, spin-polarised): from 8.6 min (5 steps) to 2.2 h (18 steps) on 16 vCPUs, summing to 5.0 h."]}}